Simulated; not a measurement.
{"formula": "C2H10BGa", "space_group": "P2_12_12_1", "property": "Bader charges", "method": {"name": "r²SCAN+rVV10, with Bader's analysis of the density", "program": "our DFT code", "known_error": "In our tests on over 100 crystals, our DFT code's and VASP's mean charges of an element differed by 0.01 e in the median, and by about 0.3 e at most, in perchlorates, where our DFT code's match a calculation with all the electrons."}, "notes": ["Sites are numbered by element in the order of the structure's list, and are given only where an element's atoms differ by 0.05 e or more.", "A Bader charge is not an oxidation state: in a salt it's usually smaller, and in an alloy it also counts how the atoms share the space.", "Our own script averages the atoms' charges, and gives any maximum of the density on a bond between two like atoms of a non-metal or metalloid to those atoms.", "The remaining notes are on the crystal's structure and ground state.", "In a crystal of molecules, the gap in r²SCAN+rVV10 was typically 35 to 45% narrower than by G₀W₀ in our tests."], "structure": {"cell": {"a": 6.085, "b": 7.293, "c": 11.181}, "sites": [["Ga", "4a", 0.1113, 0.072, 0.3686], ["B", "4a", 0.0327, 0.8597, 0.1288], ["C", "4a", 0.0757, 0.4024, 0.0451], ["C", "4a", 0.1054, 0.9082, 0.7908], ["H", "4a", -0.007, 0.8304, 0.8473], ["H", "4a", -0.0132, 0.7627, 0.4475], ["H", "4a", 0.0635, 0.4787, 0.3165], ["H", "4a", 0.0354, 0.0427, 0.7722], ["H", "4a", 0.0851, 0.4406, 0.9509], ["H", "4a", 0.0859, 0.7379, 0.2021], ["H", "4a", 0.0985, 0.3015, 0.4477], ["H", "4a", 0.1269, 0.8361, 0.7062], ["H", "4a", 0.1984, 0.9052, 0.0781], ["H", "4a", 0.241, 0.4079, 0.0825]], "relaxed_in": "r²SCAN+rVV10", "starting_structure": "a measured one from the Crystallography Open Database"}, "values": {"mean_charges_e": {"Ga": 1.34, "B": 1.8, "C": -0.45, "H": -0.22}, "charges_of_unlike_sites_e": {"H1": 0.03, "H2": 0.04, "H3": -0.62, "H4": 0.03, "H5": 0.04, "H6": -0.6, "H7": -0.6, "H8": 0.03, "H9": -0.62, "H10": 0.03}, "mean_basin_volumes_Å3": {"Ga": 13.2, "B": 3.7, "C": 13.6, "H": 7.9}}, "ground_state": {"method": "r²SCAN+rVV10", "program": "our DFT code", "energy_above_hull_meV_per_atom": 92, "magnetic_order": "none"}, "notes_on_the_results": {"notes": ["The remaining notes are on the crystal's structure and ground state.", "Its volume ends 12% smaller than in the measured structure from which it began. The calculation leaves out thermal and zero-point expansion."]}, "run_times": {"this_property": ["Our DFT code, r²SCAN+rVV10 single point with Bader charges (56 atoms, 90 k-points): 39 s on 16 vCPUs (Intel Xeon)."]}}